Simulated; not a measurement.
{"formula": "V2Ir5Pd", "space_group": "Amm2", "property": "optical response and colour of a metal", "method": {"name": "r²SCAN", "program": "dft", "known_error": "In our tests on 21 metals, its reflectance near 633 nm missed the measured one by 4 percentage points in the median, but by 19 to 28 in copper, TiN and AuAl₂, and in an earlier test by 38 in VN."}, "notes": ["The spectrum is that of independent particles, without local fields or spin–orbit coupling. The free electrons' damping isn't calculated, but taken as 0.1 eV. The transitions between bands are smeared by 0.1 eV, and their lifetimes, which would smooth peaks and dips, are left out.", "A reflectance is a flat surface's at normal incidence, and the colour is that of its mirror reflection in daylight. They and ε are means over polarisations. The film is free-standing and has that mean ε, and the sunlight is AM1.5G. The sphere is far smaller than the wavelength, and a value for a range is a mean over photon energy.", "The lowest plasmon is taken as the first energy at which ε₁ rises through zero with an ε₂ under 2, or under 5 if that zero is sharp."], "structure": {"cell": {"a": 4.33, "b": 5.453, "c": 9.38}, "sites": [["V", "2a", 0, 0, 0], ["V", "2b", 0.5, 0, 0.3244], ["Ir", "2a", 0, 0, 0.4939], ["Ir", "4d", 0, 0.2489, 0.2448], ["Ir", "4e", 0.5, 0.2494, 0.077], ["Pd", "2b", 0.5, 0, 0.83]], "relaxed_in": "r²SCAN", "starting_structure": "a calculated one from the Open Quantum Materials Database"}, "values": {"unscreened_plasma_energy_of_free_electrons_eV": 3.91, "least_unscreened_plasma_energy_over_polarisations_eV": 3.76, "polarisation_of_plasmon_and_onset": "none, as they are those of the mean ε", "lowest_plasmon_eV": null, "interband_onset_eV": null, "reflectance_percent": {"450 nm": 70, "550 nm": 67, "633 nm": 65, "650 nm": 65}, "permittivity_at_633_nm": {"ε1": 12, "ε2": 54}, "interband_ε2": {"0.5 eV": 91, "0.75 eV": 58, "1 eV": 47, "1.25 eV": 47, "1.5 eV": 53, "2 eV": 54, "3 eV": 31, "5 eV": 9.6}, "colour_CIELAB": {"L*": 85, "a*": 0, "b*": -2, "C*": 2}, "sunlight_absorbed_by_an_opaque_piece_percent": 34, "daylight_through_a_10_nm_film_percent": 7, "width_of_hyperbolic_range_eV": 0.0, "absorption_of_a_small_sphere_in_water_um2_per_um3": {"400 to 700 nm": 5.8, "700 to 1350 nm": 2.4}, "mean_interband_ε2_from_800_to_2500_nm": 55}, "ground_state": {"method": "r²SCAN", "program": "dft", "energy_above_hull_meV_per_atom": 56, "magnetic_order": "none"}, "notes_on_the_results": {"notes": ["The free electrons' plasma energy is 3.91 eV (3.8 along a, 4.0 along b and 4.0 along c). The mean ε₁ first rises through zero at 0.66 eV, but with an ε₂ of 68 that is too damped to count as a plasmon. The mean ε has no plasmon up to 24 eV.", "The mean ε₂ of the transitions between bands is already over 1 at 0.3 eV, the lowest energy that is looked at, so no onset is given.", "At 633 nm, depending on the polarisation, it reflects 69% along a, 63% along b and 64% along c, a contrast of 6 points.", "The absorption of a small sphere of it in water has no strong, clear peak between 0.5 and 5 eV, but rises to 44 μm² per μm³ by 5 eV. The sphere's plasmon needs ε₁ near −3.5 and a small ε₂.", "From 2.07 eV to 2.47 eV, ε₁ is negative for one polarisation and positive for another, and that is the widest of several such stretches. But to count as hyperbolic it has to be larger in size than ε₂ in both, and no such range is 0.05 eV wide. Within that stretch it comes nearest at 2.28 eV, where ε is −8.2 + 53i along a, 6.2 + 45i along b and 3.7 + 48i along c."]}, "run_times": {"this_property": ["r²SCAN single point with independent-particle optics (8 atoms, 576 k-points, 144-point k-mesh for the optics, 141 bands, k·p interpolation between the k-points): 3.5 min on 4 vCPUs (Intel Xeon)."]}}